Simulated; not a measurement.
{"material": "amorphous Al₅₇Si₄₃ oxide", "nominal_atomic_percent": {"Al": 20.99, "O": 63.17, "Si": 15.84}, "how_its_cells_were_made": "The learned potential PET-MAD-S 1.6 cooled 6 melts of about 101 atoms (starting temperature 3700 to 4400 K) at 82 to 97 K/ps, with its pressure corrected to DFT's, to 45% of their starting temperature, and then to 300 K in a few ps. VASP, in r²SCAN+rVV10 without spin, then relaxed each glass's atoms and volume at 0 K. Springs kept the hot anions from pairing. So fast a quench leaves more disorder than a real glass has, and the composition may really crystallise or unmix.", "cells": 6, "density": {"method": "The volume that VASP's r²SCAN+rVV10 gave after the learned potential's quench.", "known_error": "It was 4% from the measured density (root mean square) in 45 oxide glasses and dense films.", "g_per_cm3": 2.7}, "thermal_conductivity": {"method": "Calculated by the harmonic theory of Allen and Feldman, in r²SCAN+rVV10 without spin, by our plane-wave PAW DFT code. That relaxed each cell's atoms again at its volume, to 0.003 eV/Å, and found its force constants by perturbation theory, at 500 eV and Γ. They were interpolated to 4×4×4 wavevectors, with the long-ranged forces of the Born charges. A mode's diffusivity sums its couplings to the others by the heat flux, and we gave that sum's delta function a Gaussian's standard deviation of 1.5 meV, which is four spacings of the lower half of the modes. The modes have Bose–Einstein statistics, and the structure is frozen at every temperature. Anharmonicity, the long free paths of sound waves, any electrons' heat and a film's interfaces are left out.", "known_error": "It usually reads low, and it failed its check on films. For about 55 bulk oxide glasses at room temperature, it gave a median 0.8 of the measured value, and 0.65 to 1.1 for eight in ten. About a quarter of those were measured as diffusivities, which we multiplied by our own heat capacities. For 19 oxide and nitride films the median was 0.8 too, but that range was 0.5 to 1.6, and it predicted the changes between one laboratory's films no better than assuming none. In–Zn and In–Ga–Zn oxides read 0.45 to 0.75, and no oxide of Hf or Zr could be checked. Other temperatures are nearly unchecked, and the cold values can be much lower still, as Si₃N₄'s was at 100 K.", "numerical_tests": "In tests on three to fourteen oxide cells each, other k-points, a higher cutoff or HSE06 moved the value at 300 K by under 2%. Twice the atoms moved Al₂O₃'s by 2%, and SiO₂'s by −1 ± 8%. VASP's force constants, with our own sum, agreed within 3% in two cells.", "at_300_k_w_per_m_k": 1.09, "its_standard_error_over_the_cells": 0.02, "by_cell_at_300_k_w_per_m_k": {"1": 1.1, "2": 1.08, "3": 1.15, "4": 1.12, "5": 1.03, "6": 1.05}, "thermal_diffusivity_at_300_k_mm2_per_s": 0.528, "by_temperature_w_per_m_k": {"100 K": 0.479, "150 K": 0.707, "200 K": 0.874, "250 K": 0.996, "300 K": 1.09, "400 K": 1.21, "500 K": 1.28, "600 K": 1.33}}, "minimum_thermal_conductivity": {"method": "Cahill and Pohl's formula, for comparison, with the speeds of sound from Voigt's averages of VASP's r²SCAN+rVV10 elastic constants. For those a learned potential proposed how the ions follow a strain.", "known_error": "For about 75 oxides and nitrides, the value at 300 K was a median 1.0 times the measured one, and 0.7 to 1.6 for eight in ten. Such cells' Young's moduli average about a fifth under the measured ones, so the speeds are probably a tenth low.", "longitudinal_and_transverse_speeds_km_per_s": [6.78, 3.88], "at_300_k_w_per_m_k": 1.2, "at_high_temperature_w_per_m_k": 1.5}, "thermodynamics": {"method": "Our harmonic sums over the same r²SCAN+rVV10 modes of our DFT code, at constant volume.", "known_error": "They weren't checked against measurements. They leave out anharmonicity, expansion, the glass transition and the configurational entropy.", "heat_capacity_j_per_g_k": {"100 K": 0.248, "150 K": 0.411, "200 K": 0.551, "250 K": 0.668, "300 K": 0.764, "400 K": 0.903, "500 K": 0.994, "600 K": 1.05}, "vibrational_entropy_at_300_k_j_per_k_and_mole_of_atoms": 13.8, "zero_point_energy_mev_per_atom": 97.4}, "vibrations": {"method": "Our sums over the same harmonic r²SCAN+rVV10 modes and Allen–Feldman diffusivities of our DFT code, with the cells pooled. A participation ratio is 1 where all atoms share a mode's energy equally.", "known_error": "They weren't checked against measurements. In four cells of various glasses, VASP's wavenumbers agreed within about 5 cm⁻¹ (root mean square). So small a cell describes the lowest band poorly, and overstates a localised mode's participation ratio.", "columns": ["per cent of the modes", "their mean diffusivity in mm²/s", "per cent of the conductivity at 300 K", "their mean participation ratio at Γ", "per cent of the infrared intensity at Γ, by the Born charges of every cell"], "by_wavenumber_per_cm": {"0 to 100": [4.1, 1.018, 12.8, 0.41, 0.2], "100 to 200": [11.6, 0.728, 24.6, 0.5, 1.1], "200 to 300": [13.4, 0.614, 22.3, 0.48, 3.0], "300 to 400": [13.7, 0.502, 16.7, 0.49, 6.5], "400 to 500": [11.4, 0.398, 9.6, 0.46, 9.8], "500 to 600": [8.9, 0.353, 5.6, 0.38, 8.7], "600 to 700": [7.9, 0.316, 3.6, 0.33, 9.7], "700 to 800": [8.0, 0.252, 2.3, 0.28, 12.1], "800 to 900": [5.4, 0.206, 1.0, 0.18, 13.1], "900 to 1000": [4.5, 0.134, 0.4, 0.11, 8.0], "1000 to 1100": [6.2, 0.158, 0.5, 0.13, 15.5], "1100 to 1200": [4.3, 0.261, 0.4, 0.11, 11.1], "1200 to 1300": [0.6, 0.23, 0.0, 0.06, 1.1]}}, "dielectric_response": {"method": "Perturbation theory in r²SCAN+rVV10 by our DFT code, on a shifted 2×2×2 mesh, with the ions' part from the harmonic modes at Γ. One soft mode can dominate that part in a cell, so these are medians over every cell.", "known_error": "These weren't themselves checked against measurements. In 356 oxide cells both constants were a median 2% above those of a method in VASP, whose static constant erred by about 25% against measured oxides. That one was 1.6 to 1.8 times too high for five of nine films with much La or Zr, and only 0.4 to 0.6 of the four highest measured constants, those of Nb₂O₅, SrTa₂O₆, LaLuO₃ and a bismuth borate.", "electronic_dielectric_constant": 2.49, "static_dielectric_constant": 5.99, "mean_born_charges_e": {"Al": 2.74, "O": -1.7, "Si": 3.18}}, "run_times": ["r²SCAN+rVV10 relaxation, perturbation theory with a field and Allen–Feldman sums in our DFT code, 6 runs (98 to 103 atoms): 359 to 469 s each on 16 vCPUs (AMD EPYC)."]}